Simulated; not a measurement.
{"material": "amorphous Y₇₀Al₁₁Zr₁₀Hf₉ oxynitride with 12% N", "nominal_atomic_percent": {"Al": 4.39, "Hf": 3.59, "N": 7.21, "O": 52.87, "Y": 27.95, "Zr": 3.99}, "how_its_cells_were_made": "The learned potential PET-MAD-S 1.6 cooled 6 melts of about 98 atoms (starting temperature 3400 to 4200 K) at 75 to 260 K/ps, with its pressure corrected to DFT's, to 45% of their starting temperature, and then to 300 K in a few ps. VASP, in r²SCAN+rVV10 without spin, then relaxed each glass's atoms and volume at 0 K. Springs kept the hot anions from pairing. So fast a quench leaves more disorder than a real glass has, and the composition may really crystallise or unmix.", "cell": "Number 6 of 6. One cell's values scatter about the glass's.", "atoms_in_the_cell": {"Al": 4, "Hf": 4, "N": 8, "O": 52, "Y": 28, "Zr": 4}, "structure": {"method": "A learned potential's quench, last relaxed in r²SCAN+rVV10 by our DFT code.", "cubic_cell_side_angstrom": 11.137, "positions_angstrom": {"Al": [[5.89, 5.61, 0.67], [10.76, 3.82, 10.62], [6.25, 7.59, 2.85], [7.99, 1.99, 4.13]], "Hf": [[4.84, 4.31, 3.15], [3.33, 10.89, 0.29], [5.5, 8.84, 11.04], [2.19, 4.64, 4.92]], "N": [[5.53, 3.32, 7.57], [9.76, 0.06, 8.83], [0.78, 4.37, 6.41], [9.25, 10.54, 0.71], [3.56, 8.74, 0.39], [6.57, 7.35, 1.02], [4.0, 2.71, 2.15], [0.98, 4.53, 0.54]], "O": [[0.11, 6.4, 8.24], [2.34, 10.8, 2.01], [3.52, 8.73, 6.98], [2.36, 6.54, 9.45], [6.71, 3.35, 4.34], [10.34, 9.07, 2.94], [0.3, 3.4, 9.05], [8.63, 7.5, 7.72], [9.52, 1.35, 4.9], [10.55, 7.5, 5.39], [0.97, 7.72, 1.53], [3.88, 3.45, 4.84], [9.13, 3.09, 2.94], [9.26, 9.89, 6.23], [1.77, 1.31, 7.72], [7.53, 8.68, 3.37], [3.57, 5.8, 3.84], [2.57, 1.58, 10.67], [9.74, 7.95, 10.49], [10.53, 2.28, 0.27], [7.84, 1.78, 11.07], [8.54, 5.62, 5.28], [3.2, 4.02, 9.11], [9.6, 5.13, 10.47], [1.06, 9.29, 7.7], [4.22, 5.51, 1.29], [1.19, 0.3, 5.1], [9.54, 6.48, 2.38], [7.12, 9.37, 9.77], [2.9, 5.89, 6.65], [1.92, 7.85, 4.33], [1.42, 10.27, 10.48], [6.51, 4.29, 1.71], [4.15, 10.55, 9.51], [4.17, 0.27, 4.54], [9.42, 2.84, 7.02], [6.17, 5.32, 10.12], [4.99, 7.94, 9.27], [4.47, 0.46, 7.16], [5.18, 2.61, 10.49], [7.47, 0.97, 2.73], [7.91, 4.87, 8.13], [4.8, 8.46, 3.32], [6.2, 9.11, 5.83], [1.32, 2.88, 4.17], [6.97, 0.75, 8.5], [10.98, 0.78, 2.52], [5.69, 6.47, 6.8], [0.82, 5.34, 3.55], [7.01, 0.87, 5.28], [5.37, 10.82, 0.85], [6.22, 6.11, 3.8]], "Y": [[3.08, 7.43, 2.19], [0.58, 1.09, 9.58], [0.33, 6.55, 10.85], [3.11, 3.7, 0.24], [8.77, 8.42, 1.42], [2.63, 1.25, 3.44], [8.13, 5.02, 3.18], [6.97, 3.17, 9.25], [5.63, 9.83, 7.92], [4.42, 7.45, 5.39], [2.59, 10.72, 6.54], [8.1, 6.54, 9.59], [6.06, 10.38, 4.01], [0.16, 3.53, 2.44], [1.32, 7.52, 6.49], [0.41, 10.02, 1.3], [8.55, 0.81, 6.95], [10.11, 9.02, 8.32], [9.8, 5.11, 7.03], [4.55, 5.8, 8.55], [6.72, 4.73, 6.26], [5.95, 1.88, 1.21], [2.77, 8.69, 9.32], [0.26, 2.24, 6.16], [5.2, 1.96, 5.78], [8.21, 7.97, 5.66], [3.97, 1.85, 8.8], [10.48, 10.62, 4.46]], "Zr": [[0.04, 7.22, 3.47], [9.23, 1.23, 1.52], [8.17, 11.1, 10.06], [1.55, 4.85, 8.27]]}}, "density": {"method": "The volume that VASP's r²SCAN+rVV10 gave after the learned potential's quench.", "known_error": "It was 4% from the measured density (root mean square) in 45 oxide glasses and dense films.", "g_per_cm3": 5.55}, "thermal_conductivity": {"method": "Calculated by the harmonic theory of Allen and Feldman, in r²SCAN+rVV10 without spin, by our plane-wave PAW DFT code. That relaxed the cell's atoms again at its volume, to 0.003 eV/Å, and found its force constants by perturbation theory, at 500 eV and Γ. They were interpolated to 4×4×4 wavevectors, with the long-ranged forces of the Born charges. A mode's diffusivity sums its couplings to the others by the heat flux, and we gave that sum's delta function a Gaussian's standard deviation of 1.1 meV, which is four spacings of the lower half of the modes. The modes have Bose–Einstein statistics, and the structure is frozen at every temperature. Anharmonicity, the long free paths of sound waves, any electrons' heat and a film's interfaces are left out.", "known_error": "It usually reads low, and it failed its check on films. For about 55 bulk oxide glasses at room temperature, it gave a median 0.8 of the measured value, and 0.65 to 1.1 for eight in ten. About a quarter of those were measured as diffusivities, which we multiplied by our own heat capacities. For 19 oxide and nitride films the median was 0.8 too, but that range was 0.5 to 1.6, and it predicted the changes between one laboratory's films no better than assuming none. In–Zn and In–Ga–Zn oxides read 0.45 to 0.75, and no oxide of Hf or Zr could be checked. Other temperatures are nearly unchecked, and the cold values can be much lower still, as Si₃N₄'s was at 100 K.", "at_300_k_w_per_m_k": 0.869, "along_x_y_and_z_at_300_k_w_per_m_k": [0.859, 0.861, 0.888], "by_temperature_w_per_m_k": {"100 K": 0.454, "150 K": 0.621, "200 K": 0.737, "250 K": 0.815, "300 K": 0.869, "400 K": 0.935, "500 K": 0.97, "600 K": 0.99}}, "dielectric_response": {"method": "Perturbation theory in r²SCAN+rVV10 by our DFT code, on a shifted 2×2×2 mesh, with the ions' part from the harmonic modes at Γ. One soft mode can dominate that part in a cell.", "known_error": "These weren't themselves checked against measurements. In 356 oxide cells both constants were a median 2% above those of a method in VASP, whose static constant erred by about 25% against measured oxides. That one was 1.6 to 1.8 times too high for five of nine films with much La or Zr, and only 0.4 to 0.6 of the four highest measured constants, those of Nb₂O₅, SrTa₂O₆, LaLuO₃ and a bismuth borate.", "electronic_dielectric_constant": 4.32, "static_dielectric_constant": 19.2, "mean_born_charges_e": {"Al": 2.64, "Hf": 4.5, "N": -3.0, "O": -2.45, "Y": 3.74, "Zr": 4.61}}, "notes_on_the_results": {"remarks": ["1 of the 6 melts showed Bragg peaks at first, and ended amorphous only when cooled again, faster."]}, "run_times": ["r²SCAN+rVV10 relaxation, perturbation theory with a field and Allen–Feldman sums in our DFT code (100 atoms): 590 s on 16 vCPUs (AMD EPYC)."]}